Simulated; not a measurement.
{"formula": "Rb2Mo9S11", "space_group": "R-3c", "property": "orbital make-up of the electronic states", "method": {"name": "r²SCAN, with Löwdin's projections of the states", "program": "our DFT code", "known_error": "In our tests on 61 crystals, our DFT code and VASP agreed within 0.05 eV on a centre and 1 point on a share nine times in ten, but another choice of orbitals often changes a share by 10 to 60% of itself, and typically moves a centre by 0.1 eV, or by 0.3 for an early metal's d and 0.7 for a metal's p."}, "notes": ["Our DFT code projects the states on free atoms' orbitals, made orthogonal by Löwdin's method, and our own script averages over energy, so counts and shares are approximate.", "A shell's centre is the mean energy of the middle 80% of its filled states, over all its element's atoms, and its marks are the means around their 10% and 90% points. Its count includes its share of the bonds, so a formally empty shell has one too.", "Energies are from the Fermi level, and states are counted down to −17 eV. A shell may have gaps between its marks, so its centre is a mean and needn't be a level. Weight in a distant band can pull a mark far out, and the centre too.", "Densities of states are of both spins, and are converged to about 5%, except beside narrow peaks and in dips. Those at the Fermi level are averaged over about 0.1 eV, so beside a steep edge they take in its tail.", "The empty d shell of Rb isn't projected on, though those of Ca, Sr and Ba are. So the other atoms' figures take in part of that weight, and can read up to about a fifth higher than they would beside one of those three.", "The rest of the states lies in shells that aren't named, such as most elements' outer s, or in no orbital, as between the atoms. Most metals' empty p shells aren't projected on, so their neighbours' counts and shares take in part of that weight.", "These states are calculated without spin–orbit coupling, which would split Rb 4p."], "values": {"filled_shells": {"Rb 4p": {"electrons_per_atom": 6.0, "centre_eV": -11.22, "lower_mark_eV": -11.5, "upper_mark_eV": -11.1}, "Mo 4d": {"electrons_per_atom": 5.1, "centre_eV": -2.51, "lower_mark_eV": -6.6, "upper_mark_eV": -0.4}, "S 3p": {"electrons_per_atom": 4.5, "centre_eV": -3.58, "lower_mark_eV": -5.4, "upper_mark_eV": -1.2}}, "states_at_the_fermi_level_per_eV_per_atom": 0.46, "mean_states_per_eV_per_atom_in_ranges_from_the_fermi_level": {"−1.5 to 0 eV": 0.79, "−0.3 to 0 eV": 0.68, "0 to 0.3 eV": 0.29, "0 to 1.5 eV": 0.16}, "shares_at_the_fermi_level_percent": {"Mo 4d": 67, "S 3p": 29, "the rest": 4}, "states_at_the_fermi_level_per_eV_per_atom_of_its_element": {"Mo 4d": 0.75, "S 3p": 0.27}}, "structure": {"cell": {"a": 9.438, "c": 36.002}, "sites": [["Rb", "12c", 0, 0, 0.0506], ["Mo", "18e", 0.1649, 0, 0.25], ["Mo", "36f", 0.0082, 0.1646, 0.8127], ["S", "12c", 0, 0, 0.1361], ["S", "18e", 0.6981, 0, 0.25], ["S", "36f", 0.0232, 0.3743, 0.8587]], "relaxed_in": "r²SCAN", "starting_structure": "a measured one from the Crystallography Open Database"}, "ground_state": {"method": "r²SCAN", "program": "our DFT code", "energy_above_hull_meV_per_atom": 20, "magnetic_order": "none"}, "notes_on_the_results": {"notes": ["Within 1.5 eV of the Fermi level the density of states, per eV and atom and averaged over about 0.1 eV, is highest (1.17) at −0.80 eV. It stays above half of that from −1.33 to −0.08 eV. Unaveraged, it is under 0.002, as in a gap or a very light band, from about +0.38 to +0.78 eV.", "The remaining notes are on the crystal's structure and ground state.", "The ground state's Fermi level lies about 0.4 eV below a gap of about 0.4 eV, with 4 holes between them for every 44 atoms."]}, "run_times": {"this_property": ["Our DFT code, r²SCAN single point with density of states (44 atoms, 5×5×5 k-mesh, 9×9×9 k-mesh for the density of states): 3.6 min on 16 vCPUs (AMD EPYC)."]}}